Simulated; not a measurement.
{"formula": "Cu2ZnIn2S5", "space_group": "Cm", "property": "point defect", "of": {"defect": "N on S's site", "site": ["S", "2a", 0.3004, 0, 0.5311]}, "method": {"name": "DD-RSH-CAM supercell at one k-point, with the atoms held where r²SCAN left them after a search in PBEsol, and corrected for its size", "program": "VASP 6.6.1, with our DFT code for the band gap and the permittivities, our DFT code for the step to the valence-band top, and pydefect 0.10.1 for the correction", "known_error": "Four deep acceptors' levels were 0.4 to 1.2 eV deeper than measured. Any check of this hybrid's levels against measurement, here or in the notes, used r²SCAN's step from the supercell's highest filled level to the valence-band top. None was repeated with the hybrid's own step, which is used here. That step is calculated in our DFT code, and is taken to be the same in VASP."}, "notes": ["Those differ slightly, which adds to the error of any difference between the runs, and can by itself fail a check.", "Only the nearest neighbours are listed, so longer bonds may be left out.", "The remaining notes are on the crystal's structure and ground state.", "r²SCAN puts Cu's and Ag's filled d levels too high, so such a compound's gap is typically 0.6 to 1.1 eV too narrow, and can close."], "caution": "Some of these results are doubtful; see the notes after them.", "structure": {"cell": {"a": 20.263, "b": 3.91, "c": 5.477, "beta": 105.68}, "sites": [["Cu", "2a", 0, 0, 0], ["Cu", "2a", 0.1998, 0, 0.2017], ["Zn", "2a", 0.4062, 0, 0.4154], ["In", "2a", 0.5965, 0, 0.6031], ["In", "2a", 0.8025, 0, 0.8183], ["S", "2a", 0.1005, 0, 0.3269], ["S", "2a", 0.3004, 0, 0.5311], ["S", "2a", 0.4963, 0, 0.7749], ["S", "2a", 0.7001, 0, 0.98], ["S", "2a", 0.9073, 0, 0.1755]], "relaxed_in": "r²SCAN", "starting_structure": "a calculated one from the Materials Project"}, "values": {"host_band_gap_eV": 1.67, "stable_charges": [0, -1], "transition_levels": [{"charges": "0/-1", "above_valence_band_eV": 0.77, "below_conduction_band_eV": 0.9}]}, "ground_state": {"method": "r²SCAN", "program": "our DFT code", "energy_above_hull_meV_per_atom": 12, "magnetic_order": "none"}, "notes_on_the_results": {"notes": ["Charges from +1 to −1 were calculated, in a supercell of 50 atoms whose images lie 9.5 Å apart. There, at one mean-value k-point, away from Γ, VASP relaxed twelve defect structures with PBEsol, and then, with r²SCAN, the best at each charge that the defect held. A relaxation stops, often at its first step in the second functional, once it is predicted to gain under 4 meV more in the first or 8 meV in the second, and that gain is counted. One that runs out of steps may have up to 50 meV left. The size correction (after Kumagai and Oba) uses a static permittivity of 10.5 to 10.9 by axis, from our DFT code's perturbation theory with r²SCAN. That functional gives this crystal a direct gap of only 0.32 eV, so the permittivity is a rough one, from a coarse k-mesh that avoids the points of high symmetry. Of three sites it is on the one that is lowest at a charge of −1, by 0.53 and 0.81 eV in PBEsol. Its other charges were started only there, and on another site its levels may differ. Of the five sites that S has, only three were calculated.", "VASP then ran DD-RSH-CAM on two of the defect's structures and on the perfect cell, with the atoms held. Those are the states that were stable in r²SCAN or might become so, and the hybrid hasn't tested any other charge. The valence-band top is the perfect cell's highest level, moved by DD-RSH-CAM's own step from its k-point to the true top, and the gap of 1.7 eV is DD-RSH-CAM's by our DFT code. The step from the perfect cell's highest filled level to the valence-band top is 0.42 eV, by two DD-RSH-CAM runs in our DFT code on r²SCAN's structures: the perfect supercell at its one k-point, and the crystal's own cell on a k-mesh. Having only one k-point shifts that level, usually downwards through the exact exchange, and counting the step from it cancels that error. DD-RSH-CAM's share of exact exchange falls from 100% at short range to 12% at long range, which is the inverse of the crystal's electronic permittivity, and is half way between at 0.4 Å. In our tests DD-RSH-CAM gives Cu₂O its measured gap, but makes those of CuCl, CuBr and CuI 0.5 to 0.8 eV too wide.", "As the Fermi level rises through the gap, the defect's charge goes from 0 to −1. (0/−1) lies 0.77 eV above the valence-band top and 0.90 eV below the conduction-band bottom. No positive state was found to be stable in the gap.", "Counting from the valence-band top, the study from r²SCAN's energies, in HSE06's gap of 1.2 eV, has (0/−1) shallow, about 0.089 eV from the valence-band top by a hydrogen-like model.", "At a charge of −1, it has 1 Cu at 2.00 Å, 1 Zn at 2.00 Å and 2 In at 2.13 Å, where S had 1 Cu at 2.33 Å, 1 Zn at 2.39 Å and 2 In at 2.50 Å. At a charge of 0, with one unpaired electron and 90% of the atoms' spin on one Cu, it has 1 Cu at 1.99 Å, 1 Zn at 1.99 Å and 2 In at 2.14 Å, where S had 1 Cu at 2.33 Å, 1 Zn at 2.39 Å and 2 In at 2.50 Å.", "At a charge of 0, DD-RSH-CAM leaves a force of 0.9 eV/Å, net of any in the perfect cell, on an atom, so that state might gain up to some tenths of an eV by relaxing.", "At a charge of −1 at least one starting structure didn't settle, or rearranged the whole cell, and is left out."]}, "run_times": {"this_property": ["Our DFT code, r²SCAN DFPT permittivity and Born charges with their ground state (10 atoms, 192 k-points, further k-points of its own for the field's response): 4.4 min on 4 vCPUs (Intel Xeon 6975P-C).", "Our DFT code, RPA@r²SCAN dielectric matrix at one q-point with its ground state (10 atoms, 6 k-points, 871 empty bands, 150 eV screening cutoff): 34 s on 16 vCPUs (AMD EPYC).", "Our DFT code, DD-RSH-CAM single point (10 atoms, 100 k-points): 4.2 min on 16 vCPUs (AMD EPYC).", "Our DFT code, r²SCAN single point (10 atoms, 48 k-points): 11 s on 4 vCPUs (Intel Xeon 6975P-C).", "Our DFT code, HSE06 single point (10 atoms, 100 k-points): 2.9 min on 16 vCPUs (AMD EPYC).", "Our DFT code, r²SCAN single point with band energies (10 atoms, 100 k-points, bands at 4 k-points): 15 s on 4 vCPUs (AMD EPYC).", "Our DFT code, r²SCAN DFPT permittivity and Born charges with their ground state (10 atoms, 48 k-points): 2.2 min on 16 vCPUs (AMD EPYC).", "Our DFT code, r²SCAN DFPT Γ-point phonons with their ground state (10 atoms, 48 k-points): 14 min on 16 vCPUs (AMD EPYC).", "pydefect, finite-size charge corrections, 12 runs: 2 to 3 s each on 4 vCPUs, summing to 25 s.", "Our DFT code, DD-RSH-CAM single point of the perfect supercell for the step to the valence-band top (50 atoms, 1 k-point): 34 s on 16 vCPUs (Intel Xeon).", "Our DFT code, DD-RSH-CAM single point with band edges for the step to the valence-band top (10 atoms, 105 k-points): 23 s on 16 vCPUs (Intel Xeon).", "Its runs, timed or not, include those on the perfect crystal, and the semilocal search for the defect's structures."]}}